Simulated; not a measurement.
{"series": "Responses to fields and strains: HfO2 with 2 Y on cation sites and 1 anion vacancy, in a cell of 32 formula units, as a (001) film", "what_changes": "the strain", "about": "These values are gathered from the members' own records, and the series may have further members that aren't given here. A pair of members is compared in the methods that have both. The methods disagree on it if two put it in opposite orders, each by more than any stated margin, and it's otherwise too close to tell if one is within that margin. Signs are counted likewise. A percentage is null where the mean size is within the margin. Agreement between methods doesn't show that they're right.", "quantities": [{"quantity": "the polar phase's static permittivity normal to the film", "methods_and_checks": ["DFT, for one domain at 0 K, from structures that the learned potential PET-MAD proposed. Each functional has its own relaxations. Against measurements, the static permittivity of stress-free cells in r²SCAN+rVV10 had errors of −31 to +145% (8 values) in HfO2 and its alloys and −11 to +27% (6 values) in ZrO2 and its alloys."], "members": [{"member": "-3%", "r²SCAN+rVV10": 21.6, "r²SCAN": 21.9, "PBEsol": 22.5, "LDA": 21.7}, {"member": "-2%", "r²SCAN+rVV10": 21.5, "r²SCAN": 21.9, "PBEsol": 22.4, "LDA": 21.5}, {"member": "-1%", "r²SCAN+rVV10": 21.6, "r²SCAN": 22.1, "PBEsol": 22.5, "LDA": 21.5}, {"member": "0%", "r²SCAN+rVV10": 22.0, "r²SCAN": 22.7, "PBEsol": 23.0, "LDA": 21.7}, {"member": "1%", "r²SCAN+rVV10": 22.8, "r²SCAN": 23.7, "PBEsol": 23.8, "LDA": 22.2}, {"member": "2%", "r²SCAN+rVV10": 24.0, "r²SCAN": 25.5, "PBEsol": 25.1, "LDA": 23.1}, {"member": "3%", "r²SCAN+rVV10": 26.5, "PBEsol": 27.8, "LDA": 24.6}], "agreement": {"margin": 0.2, "all methods": {"on_each_member's_sign": {"agree": 7, "disagree": 0}, "on_each_pair's_order": {"agree": 15, "disagree": 0, "too_close_to_tell": 6}}, "PBEsol against r²SCAN+rVV10": {"on_each_member's_sign": {"agree": 7, "disagree": 0}, "on_each_pair's_order": {"agree": 18, "disagree": 0, "too_close_to_tell": 3}, "mean_difference": 1.01, "mean_absolute_difference_as_percent_of_the_mean_size": 4.4, "mean_absolute_difference_in_changes_between_members_as_percent_of_their_mean_size": 8.1}, "LDA against r²SCAN+rVV10": {"on_each_member's_sign": {"agree": 7, "disagree": 0}, "on_each_pair's_order": {"agree": 15, "disagree": 0, "too_close_to_tell": 6}, "mean_difference": -0.529, "mean_absolute_difference_as_percent_of_the_mean_size": 2.4, "mean_absolute_difference_in_changes_between_members_as_percent_of_their_mean_size": 39.5}, "r²SCAN against r²SCAN+rVV10": {"on_each_member's_sign": {"agree": 6, "disagree": 0}, "on_each_pair's_order": {"agree": 12, "disagree": 0, "too_close_to_tell": 3}, "mean_difference": 0.717, "mean_absolute_difference_as_percent_of_the_mean_size": 3.2, "mean_absolute_difference_in_changes_between_members_as_percent_of_their_mean_size": 46.7}}}, {"quantity": "the polar phase's e33, in C/m²", "methods_and_checks": ["DFT, for one domain at 0 K, from structures that the learned potential PET-MAD proposed. Each functional has its own relaxations. Signs are for an axis along the polarisation, as counted from the fluorite structure. This quantity wasn't checked against measurements in HfO2 or ZrO2."], "members": [{"member": "-3%", "r²SCAN+rVV10": -0.58, "r²SCAN": -0.38, "PBEsol": -0.48, "LDA": -0.69}, {"member": "-2%", "r²SCAN+rVV10": -0.84, "r²SCAN": -0.66, "PBEsol": -0.75, "LDA": -0.94}, {"member": "-1%", "r²SCAN+rVV10": -1.09, "r²SCAN": -0.93, "PBEsol": -1.0, "LDA": -1.17}, {"member": "0%", "r²SCAN+rVV10": -1.34, "r²SCAN": -1.21, "PBEsol": -1.26, "LDA": -1.4}, {"member": "1%", "r²SCAN+rVV10": -1.62, "r²SCAN": -1.54, "PBEsol": -1.54, "LDA": -1.64}, {"member": "2%", "r²SCAN+rVV10": -1.96, "r²SCAN": -2.02, "PBEsol": -1.89, "LDA": -1.92}, {"member": "3%", "r²SCAN+rVV10": -2.55, "PBEsol": -2.51, "LDA": -2.27}], "agreement": {"margin": 0.015, "all methods": {"on_each_member's_sign": {"agree": 7, "disagree": 0}, "on_each_pair's_order": {"agree": 21, "disagree": 0}}, "PBEsol against r²SCAN+rVV10": {"on_each_member's_sign": {"agree": 7, "disagree": 0}, "on_each_pair's_order": {"agree": 21, "disagree": 0}, "mean_difference": 0.0786, "mean_absolute_difference_as_percent_of_the_mean_size": 5.5, "mean_absolute_difference_in_changes_between_members_as_percent_of_their_mean_size": 2.6}, "LDA against r²SCAN+rVV10": {"on_each_member's_sign": {"agree": 7, "disagree": 0}, "on_each_pair's_order": {"agree": 21, "disagree": 0}, "mean_difference": -0.00714, "mean_absolute_difference_as_percent_of_the_mean_size": 6.9, "mean_absolute_difference_in_changes_between_members_as_percent_of_their_mean_size": 17.4}, "r²SCAN against r²SCAN+rVV10": {"on_each_member's_sign": {"agree": 6, "disagree": 0}, "on_each_pair's_order": {"agree": 15, "disagree": 0}, "mean_difference": 0.115, "mean_absolute_difference_as_percent_of_the_mean_size": 10.9, "mean_absolute_difference_in_changes_between_members_as_percent_of_their_mean_size": 17.2}}}, {"quantity": "the polar phase's d33 with its plane clamped, in pm/V", "methods_and_checks": ["DFT, for one domain at 0 K, from structures that the learned potential PET-MAD proposed. Each functional has its own relaxations. Signs are for an axis along the polarisation, as counted from the fluorite structure. This quantity wasn't checked against measurements in HfO2 or ZrO2."], "members": [{"member": "-3%", "r²SCAN+rVV10": -1.35, "r²SCAN": -0.88, "PBEsol": -1.16, "LDA": -1.58}, {"member": "-2%", "r²SCAN+rVV10": -2.0, "r²SCAN": -1.56, "PBEsol": -1.85, "LDA": -2.21}, {"member": "-1%", "r²SCAN+rVV10": -2.67, "r²SCAN": -2.26, "PBEsol": -2.56, "LDA": -2.87}, {"member": "0%", "r²SCAN+rVV10": -3.42, "r²SCAN": -3.08, "PBEsol": -3.35, "LDA": -3.59}, {"member": "1%", "r²SCAN+rVV10": -4.32, "r²SCAN": -4.11, "PBEsol": -4.3, "LDA": -4.42}, {"member": "2%", "r²SCAN+rVV10": -5.54, "r²SCAN": -5.79, "PBEsol": -5.58, "LDA": -5.44}, {"member": "3%", "note": "Its own record lists a doubt. The polar phase's softest strain has a modulus of 37 GPa in r²SCAN+rVV10, 32 GPa in PBEsol and 56 GPa in LDA, so the constants d that involve it are uncertain.", "r²SCAN+rVV10": -8.26, "PBEsol": -8.61, "LDA": -6.85}], "agreement": {"margin": 0.05, "all methods": {"on_each_member's_sign": {"agree": 7, "disagree": 0}, "on_each_pair's_order": {"agree": 21, "disagree": 0}}, "PBEsol against r²SCAN+rVV10": {"on_each_member's_sign": {"agree": 7, "disagree": 0}, "on_each_pair's_order": {"agree": 21, "disagree": 0}, "mean_difference": 0.0214, "mean_absolute_difference_as_percent_of_the_mean_size": 3.4, "mean_absolute_difference_in_changes_between_members_as_percent_of_their_mean_size": 7.1}, "LDA against r²SCAN+rVV10": {"on_each_member's_sign": {"agree": 7, "disagree": 0}, "on_each_pair's_order": {"agree": 21, "disagree": 0}, "mean_difference": 0.0857, "mean_absolute_difference_as_percent_of_the_mean_size": 8.8, "mean_absolute_difference_in_changes_between_members_as_percent_of_their_mean_size": 19.1}, "r²SCAN against r²SCAN+rVV10": {"on_each_member's_sign": {"agree": 6, "disagree": 0}, "on_each_pair's_order": {"agree": 15, "disagree": 0}, "mean_difference": 0.27, "mean_absolute_difference_as_percent_of_the_mean_size": 11.0, "mean_absolute_difference_in_changes_between_members_as_percent_of_their_mean_size": 15.2}}}, {"quantity": "the monoclinic phase's static permittivity normal to the film, with its long axis (when stress-free) along the film's normal and its twofold axis in the film's plane", "methods_and_checks": ["DFT, for one domain at 0 K, from structures that the learned potential PET-MAD proposed. Each functional has its own relaxations. Against measurements, the static permittivity of stress-free cells in r²SCAN+rVV10 had errors of −31 to +145% (8 values) in HfO2 and its alloys and −11 to +27% (6 values) in ZrO2 and its alloys."], "members": [{"member": "-3%", "r²SCAN+rVV10": 14.4, "r²SCAN": 14.6, "PBEsol": 15.0, "LDA": 14.3}, {"member": "-2%", "r²SCAN+rVV10": 14.4, "r²SCAN": 14.7, "PBEsol": 15.0, "LDA": 14.3}, {"member": "-1%", "r²SCAN+rVV10": 14.5, "r²SCAN": 14.8, "PBEsol": 15.1, "LDA": 14.4}, {"member": "0%", "r²SCAN+rVV10": 14.7, "r²SCAN": 15.1, "PBEsol": 15.3, "LDA": 14.6}, {"member": "1%", "r²SCAN+rVV10": 14.9, "r²SCAN": 15.4, "PBEsol": 15.7, "LDA": 14.8}], "agreement": {"margin": 0.2, "all methods": {"on_each_member's_sign": {"agree": 5, "disagree": 0}, "on_each_pair's_order": {"agree": 5, "disagree": 0, "too_close_to_tell": 5}}, "r²SCAN against r²SCAN+rVV10": {"on_each_member's_sign": {"agree": 5, "disagree": 0}, "on_each_pair's_order": {"agree": 5, "disagree": 0, "too_close_to_tell": 5}, "mean_difference": 0.34, "mean_absolute_difference_as_percent_of_the_mean_size": 2.3, "mean_absolute_difference_in_changes_between_members_as_percent_of_their_mean_size": 53.8}, "PBEsol against r²SCAN+rVV10": {"on_each_member's_sign": {"agree": 5, "disagree": 0}, "on_each_pair's_order": {"agree": 5, "disagree": 0, "too_close_to_tell": 5}, "mean_difference": 0.64, "mean_absolute_difference_as_percent_of_the_mean_size": 4.4, "mean_absolute_difference_in_changes_between_members_as_percent_of_their_mean_size": 30.8}, "LDA against r²SCAN+rVV10": {"on_each_member's_sign": {"agree": 5, "disagree": 0}, "on_each_pair's_order": {"agree": 5, "disagree": 0, "too_close_to_tell": 5}, "mean_difference": -0.1, "mean_absolute_difference_as_percent_of_the_mean_size": 0.7, "mean_absolute_difference_in_changes_between_members_as_percent_of_their_mean_size": 0.0}}}, {"quantity": "the tetragonal phase's static permittivity normal to the film, with its fourfold axis in the film's plane", "methods_and_checks": ["DFT, for one domain at 0 K, from structures that the learned potential PET-MAD proposed. Each functional has its own relaxations. Against measurements, the static permittivity of stress-free cells in r²SCAN+rVV10 had errors of −31 to +145% (8 values) in HfO2 and its alloys and −11 to +27% (6 values) in ZrO2 and its alloys."], "members": [{"member": "-2%", "r²SCAN+rVV10": 47.9, "r²SCAN": 60.3, "PBEsol": 50.6, "LDA": 41.0}, {"member": "-1%", "note": "In r²SCAN the tetragonal cell has distorted with the cell's own period, and only 42% of the Hf and Zr that could have eight bonds keep them. That can halve its permittivity. The other methods are in a less distorted form.", "r²SCAN+rVV10": 78.0, "r²SCAN": 38.9, "PBEsol": 82.0, "LDA": 54.1}, {"member": "0%", "note": "In every method the tetragonal cell has distorted with the cell's own period, and only 19 to 50% of the Hf and Zr that could have eight bonds keep them. That can halve its permittivity. The tetragonal phase's ions don't respond linearly to fields of ±1 MV/cm in r²SCAN+rVV10, so its linear values may hold only for much smaller ones.", "r²SCAN+rVV10": 48.0, "r²SCAN": 33.1, "PBEsol": 32.1, "LDA": 37.0}, {"member": "1%", "note": "In every method the tetragonal cell has distorted with the cell's own period, and only 8 to 23% of the Hf and Zr that could have eight bonds keep them. That can halve its permittivity.", "r²SCAN+rVV10": 30.3, "r²SCAN": 28.2, "PBEsol": 29.4, "LDA": 33.9}, {"member": "2%", "note": "In every method the tetragonal cell has distorted with the cell's own period, and only 4 to 11% of the Hf and Zr that could have eight bonds keep them. That can halve its permittivity.", "r²SCAN+rVV10": 26.8, "r²SCAN": 27.3, "PBEsol": 28.1, "LDA": 27.1}, {"member": "3%", "note": "In every method the tetragonal cell has distorted with the cell's own period, and only 0 to 8% of the Hf and Zr that could have eight bonds keep them. That can halve its permittivity.", "r²SCAN+rVV10": 27.0, "r²SCAN": 27.8, "PBEsol": 28.6, "LDA": 26.3}], "agreement": {"margin": 0.4, "all methods": {"on_each_member's_sign": {"agree": 6, "disagree": 0}, "on_each_pair's_order": {"agree": 11, "disagree": 2, "too_close_to_tell": 2}}, "r²SCAN against r²SCAN+rVV10": {"on_each_member's_sign": {"agree": 6, "disagree": 0}, "on_each_pair's_order": {"agree": 11, "disagree": 1, "too_close_to_tell": 3}, "mean_difference": -7.07, "mean_absolute_difference_as_percent_of_the_mean_size": 27.1, "mean_absolute_difference_in_changes_between_members_as_percent_of_their_mean_size": 91.3}, "PBEsol against r²SCAN+rVV10": {"on_each_member's_sign": {"agree": 6, "disagree": 0}, "on_each_pair's_order": {"agree": 13, "disagree": 0, "too_close_to_tell": 2}, "mean_difference": -1.2, "mean_absolute_difference_as_percent_of_the_mean_size": 10.2, "mean_absolute_difference_in_changes_between_members_as_percent_of_their_mean_size": 32.9}, "LDA against r²SCAN+rVV10": {"on_each_member's_sign": {"agree": 6, "disagree": 0}, "on_each_pair's_order": {"agree": 13, "disagree": 0, "too_close_to_tell": 2}, "mean_difference": -6.43, "mean_absolute_difference_as_percent_of_the_mean_size": 18.0, "mean_absolute_difference_in_changes_between_members_as_percent_of_their_mean_size": 52.8}}}, {"quantity": "the monoclinic phase's static permittivity normal to the film, with its long axis (when stress-free) in the film's plane and its twofold axis in the film's plane", "methods_and_checks": ["DFT, for one domain at 0 K, from structures that the learned potential PET-MAD proposed. Each functional has its own relaxations. Against measurements, the static permittivity of stress-free cells in r²SCAN+rVV10 had errors of −31 to +145% (8 values) in HfO2 and its alloys and −11 to +27% (6 values) in ZrO2 and its alloys."], "members": [{"member": "2%", "r²SCAN+rVV10": 19.3, "r²SCAN": 19.7, "PBEsol": 20.4, "LDA": 19.5}, {"member": "3%", "r²SCAN+rVV10": 19.2, "r²SCAN": 19.7, "PBEsol": 20.3, "LDA": 19.4}], "agreement": {"margin": 0.2, "all methods": {"on_each_member's_sign": {"agree": 2, "disagree": 0}, "on_each_pair's_order": {"agree": 0, "disagree": 0, "too_close_to_tell": 1}}, "r²SCAN against r²SCAN+rVV10": {"on_each_member's_sign": {"agree": 2, "disagree": 0}, "on_each_pair's_order": {"agree": 0, "disagree": 0, "too_close_to_tell": 1}, "mean_difference": 0.45, "mean_absolute_difference_as_percent_of_the_mean_size": 2.3, "mean_absolute_difference_in_changes_between_members_as_percent_of_their_mean_size": null}, "PBEsol against r²SCAN+rVV10": {"on_each_member's_sign": {"agree": 2, "disagree": 0}, "on_each_pair's_order": {"agree": 0, "disagree": 0, "too_close_to_tell": 1}, "mean_difference": 1.1, "mean_absolute_difference_as_percent_of_the_mean_size": 5.7, "mean_absolute_difference_in_changes_between_members_as_percent_of_their_mean_size": null}, "LDA against r²SCAN+rVV10": {"on_each_member's_sign": {"agree": 2, "disagree": 0}, "on_each_pair's_order": {"agree": 0, "disagree": 0, "too_close_to_tell": 1}, "mean_difference": 0.2, "mean_absolute_difference_as_percent_of_the_mean_size": 1.0, "mean_absolute_difference_in_changes_between_members_as_percent_of_their_mean_size": null}}}]}